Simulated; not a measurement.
{"formula": "MgPuI4", "space_group": "P2/m", "property": "band gap", "method": {"name": "HSE06, without phonons or spin–orbit coupling", "program": "dft", "known_error": "We have no test on such magnets, and in our tests on four magnetic dioxides of actinides HSE06 missed the measured gap by 0.3 eV on average."}, "notes": ["HSE06 with spin–orbit coupling isn't set up here for magnets.", "Spin–orbit coupling, which is left out, splits a partly filled f shell, and may change this gap markedly.", "The remaining notes are on the crystal's structure and ground state.", "A partly filled 5f shell has several states in r²SCAN, and a calculation can end in one that is up to 0.1 eV per atom above the lowest, with another gap and another ranking of the magnetic orders. In our tests, r²SCAN's volumes for metals with moments on plutonium ran from 6% too small to 10% too large. In our tests, r²SCAN put plutonium's dihalides, Pu₂Cl₅ and Pu₂Br₅ 50 to 150 meV per atom below mixtures of the metal and the trihalide. That is doubtful, since a study of the phase diagram of Pu and PuCl₃ found no lower chloride (Los Alamos report LADC-5728).", "The ground state's moments on plutonium are the spins alone, without the orbital moments that spin–orbit coupling brings. The real moments on plutonium, and their order, may be quite different, and in many such metals they vanish.", "DFT can miss strong correlation in the 5f bands of plutonium, so the real states at the Fermi level may be quite different.", "Without a U, r²SCAN+rVV10 can turn an insulating oxide or halide with moments into a metal.", "r²SCAN+rVV10 can give a metal moments that are too large, or that the real one lacks, and can choose the wrong order."], "caution": "The crystal's structure or ground state is in some doubt; see the notes after the results.", "structure": {"cell": {"a": 6.958, "b": 4.16, "c": 7.802, "beta": 92.28}, "sites": [["Mg", "1a", 0, 0, 0], ["Pu", "1f", 0, 0.5, 0.5], ["I", "2m", 0.2646, 0, 0.3089], ["I", "2n", 0.2421, 0.5, 0.8568]], "relaxed_in": "r²SCAN+rVV10", "starting_structure": "a calculated one from the Alexandria database"}, "values": {"band_gap_eV": 0.42, "gap_type": "direct", "valence_top_at": "Γ", "conduction_bottom_at": "Γ", "least_direct_gap_eV": 0.42, "band_gap_with_spin_orbit_eV": null}, "ground_state": {"method": "r²SCAN+rVV10", "program": "dft", "energy_above_hull_meV_per_atom": 45, "band_gap_eV": 0.0, "band_gap_with_spin_orbit_eV": 0.0, "magnetic_order": "ferromagnetic", "kind_of_order_is_decided_in_this_method": false}, "notes_on_the_results": {"notes": ["Both edges belong to the majority spin.", "The remaining notes are on the crystal's structure and ground state.", "The magnetic order is undecided, since the lowest states are too close to rank with confidence.", "Spin–orbit coupling takes the ground state's density of states at the Fermi level from 0.06 to 0.37 per eV per atom."]}, "run_times": {"this_property": ["HSE06 single point with band energies, 3 runs (6 atoms, 72 k-points, bands at 5 k-points, spin-polarised): 9.4 to 10 min each on 16 vCPUs (Intel Xeon), summing to 30 min.", "PBEsol+U single point, 2 runs (6 atoms, 18 k-points, spin-polarised): 13 to 89 s each on 4 vCPUs (Intel Xeon).", "PBEsol+U search for the lowest filling of the orbitals (6 atoms, 18 k-points, spin-polarised, light settings): 20 s on 4 vCPUs (Intel Xeon).", "Together these used 8.2 vCPU-hours."]}}